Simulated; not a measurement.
{"formula": "Mg6GeO8", "space_group": "Fm-3m", "property": "spin–orbit splittings at the band edges", "method": {"name": "r²SCAN with spin–orbit coupling", "program": "dft", "known_error": "In our tests on 11 semiconductors with no atom heavier than tellurium, r²SCAN's split-off energies were typically 5% under the measured ones (in Carrier and Wei, arXiv:cond-mat/0403409), while its gaps are usually too narrow, and its spin splittings have had only one test against measurement (Sakano et al., arXiv:1205.3005)."}, "notes": ["The bands, and so the gap, were made self-consistent with spin–orbit coupling, with no atom moved.", "The crystal has an inversion, which with time reversal keeps every level twofold, so no band's spins are split.", "The remaining notes are on the crystal's structure and ground state.", "The gap in r²SCAN is typically 20 to 30% too narrow, by our tests."], "values": {"r²SCAN_gap_without_the_coupling_eV": 5.15, "r²SCAN_gap_with_the_coupling_eV": 5.14, "valence_top_at": "Γ", "conduction_bottom_at": "Γ", "valence_spin_splitting_meV": 0, "valence_spin_splitting_coefficient_α_eV_Å": 0, "conduction_spin_splitting_meV": 0, "conduction_spin_splitting_coefficient_α_eV_Å": 0}, "structure": {"cell": {"a": 8.387}, "sites": [["Mg", "24d", 0, 0.25, 0.25], ["Ge", "4a", 0, 0, 0], ["O", "8c", 0.25, 0.25, 0.25], ["O", "24e", 0.2274, 0, 0]], "relaxed_in": "r²SCAN", "starting_structure": "a calculated one from the Alexandria database"}, "ground_state": {"method": "r²SCAN", "program": "dft", "energy_above_hull_meV_per_atom": 11, "magnetic_order": "none"}, "notes_on_the_results": {"notes": ["Without the coupling, the valence edge at Γ is a threefold level. With it, the second pair of levels there lies under 1 meV lower than the first, and the third 39 meV lower. The closest fit to one threefold level has a split-off energy of 39 meV. That doesn't count as a value, since without the coupling another level lies only 246 meV beyond it, and may be among those pairs.", "Without the coupling, the conduction edge isn't a threefold level that lies clear of the other bands, so it gets no split-off energy."]}, "run_times": {"this_property": ["r²SCAN+SOC single point with band energies (15 atoms, 4×4×4 k-mesh, with a search for the band edges): 22 s on 16 vCPUs (AMD EPYC)."]}}